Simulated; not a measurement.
{"formula": "MgCoF5", "space_group": "P2_1/c", "property": "relaxed structure and formation energy", "method": {"name": "r²SCAN+U (U = 2.3 eV on Co)", "program": "dft", "known_error": "On oxides and halides with a U in our tests, it missed measured formation enthalpies by 0.03 eV per atom and volumes by 1% on average. Its competing phases and elements may have used any of our builds. Put on one zero, their energies agreed within 0.13 meV per atom in nine of ten, but about one magnetic run in fifty ended in another state."}, "notes": ["A learned potential took the relaxation's first steps, and DFT finished it. No distortion of lower symmetry was looked for, except any that an order of spins or orbitals brings, so the crystal may be unstable against one.", "The hull is built from a list of measured and predicted phases of these elements, in the same method. Most of those were relaxed by a learned potential and then loosely by DFT, which in a few left the potential's cell as it was.", "The energies of the metals with a U, and of O₂, F₂ and Cl₂, each have a shift that is fitted to measured formation enthalpies.", "In our tests on fluorides of Cr and Co, the method favoured the metal's higher valence by about 0.2 eV per metal atom, which bears on the energy above the hull.", "A label such as F1 counts that element's sites, in the structure's order.", "The formation energy is relative to hcp Mg, Co's fitted energy and F₂'s fitted energy.", "In our tests on five chlorides and bromides, the gap in r²SCAN with a U was up to 1.5 eV too narrow. We have tested no fluoride, whose gap may be several eV too narrow.", "r²SCAN+U can choose the wrong magnetic order, or give one to a crystal that really has none."], "caution": "Some of these results are doubtful; see the notes after them.", "values": {"formation_energy_eV_per_atom": -2.819, "energy_above_hull_meV_per_atom": 48, "band_gap_eV": 2.43, "gap_is_direct": false, "least_direct_gap_eV": 2.45, "density_g_per_cm3": 3.58, "volume_Å3_per_atom": 11.82, "magnetic_order": "antiferromagnetic", "kind_of_order_is_decided_in_this_method": true, "net_moment_μB_per_formula_unit": 0.0, "dimensions_of_bonding": 3, "is_polar": false, "nearest_neighbours_Å": {"Co–F": 1.83, "Mg–F": 1.94}, "neighbours": {"Mg": "6 F at 1.94 to 2.15 Å [MgF₆ octahedron, uneven bonds, angles 72 to 120°; 1 more F at 2.81 Å]", "Co": "6 F at 1.83 to 1.99 Å [CoF₆ octahedron, angles 79 to 102°]", "F1, F3 and F5": "1 Co at 1.83 to 1.91 Å and 1 Mg at 1.94 to 1.96 Å", "F2": "1 Co at 1.91 Å and 2 Mg at 2.03 and 2.10 Å", "F4": "2 Co at 1.97 and 1.99 Å and 1 Mg at 2.15 Å"}, "shortest_distances_of_other_pairs_Å": {"Mg–Co": 3.22, "Mg–Mg": 3.3, "Co–Co": 3.66}, "lowest_mixture_of_other_formulas": [{"formula": "CoF3", "space_group": "C2/c", "share_of_atoms": 0.571, "formation_energy_eV_per_atom": -2.131}, {"formula": "MgF2", "space_group": "P4_2/mnm", "share_of_atoms": 0.429, "formation_energy_eV_per_atom": -3.849, "structure_is_from": "the Materials Project"}], "energy_above_that_mixture_meV_per_atom": 48}, "structure": {"cell": {"a": 5.061, "b": 9.464, "c": 7.321, "beta": 109.31}, "sites": [["Mg", "4e", 0.0254, 0.0142, 0.2299], ["Co", "4e", 0.3943, 0.2416, 0.6234], ["F", "4e", 0.0882, 0.1172, 0.6021], ["F", "4e", 0.1412, 0.1081, 0.0081], ["F", "4e", 0.2938, 0.6405, 0.3378], ["F", "4e", 0.3284, 0.1769, 0.3557], ["F", "4e", 0.3641, 0.5967, 0.7704]], "relaxed_in": "r²SCAN+U (U = 2.3 eV on Co)", "before_relaxation": {"source": "a calculated one from the Alexandria database", "space_group": "P2_1/c", "cell": {"a": 5.131, "b": 9.579, "c": 7.435, "beta": 109.19}, "sites": [["Mg", "4e", 0.0237, 0.0139, 0.2278], ["Co", "4e", 0.3949, 0.2418, 0.6229], ["F", "4e", 0.0959, 0.1163, 0.6054], ["F", "4e", 0.1404, 0.1085, 0.01], ["F", "4e", 0.3001, 0.6384, 0.3395], ["F", "4e", 0.3269, 0.1755, 0.3558], ["F", "4e", 0.3586, 0.5998, 0.7722]]}}, "notes_on_the_results": {"notes": ["Through its 6 F, Mg shares edges with 1 Mg and 1 Co, and corners with 5 Co. Through its 6 F, Co shares an edge with 1 Mg, and corners with 5 Mg and 2 Co (Co–F–Co 135°).", "Another structure of this formula, one built by analogy with a form of ZnCoF₅, in space group P-1, lies 14 meV per atom below the crystal. That structure has a formation energy of −2.833 eV per atom and 12.0 Å³ per atom, and is listed with 14 atoms in its primitive cell. On its own mesh of k-points, that structure's gap is 2.3 eV in r²SCAN+U (a full calculation may find another magnetic order, and a gap that differs by about 1 eV).", "Occupations of the d shells' natural orbitals, out of 1 for each spin, with U = 2.3 eV on Co: Co, majority 1.00 × 2, 0.99 × 3 and minority 1.00, 0.28, 0.20, 0.12, 0.11.", "The electrons with a U may settle in several states, and this is the lowest that a search found in this cell.", "The band gap is indirect, from Γ to the zone-boundary point k = (0, 0, 0.5). The least direct gap lies at Γ. Here k is in the reciprocal axes of the conventional cell."]}, "run_times": {"relaxation_and_ground_state": ["The learned potential PET-OMat, first guess at the structure, which DFT may not use (28 atoms): 16 s on 4 vCPUs (AMD EPYC).", "r²SCAN+U single point, 22 runs (spin-polarised): from 10 s (28 atoms, 40 k-points, light settings) to 57 s (28 atoms, 120 k-points) on 16 vCPUs, summing to 7.0 min.", "r²SCAN+U single point, 3 runs (28 atoms, light settings): from 15 s (36 k-points) to 28 s (20 k-points, spin-polarised) on 4 vCPUs (AMD EPYC), summing to 68 s.", "r²SCAN+U search for the lowest filling of the orbitals, 3 runs (28 atoms, 12 k-points, spin-polarised, light settings): 53 s to 12 min each on 4 vCPUs (AMD EPYC), summing to 20 min.", "r²SCAN+U relaxation, 4 runs (28 atoms): from 12 s (36 k-points, 6 steps) to 58 s (40 k-points, spin-polarised, 7 steps) on 16 vCPUs, summing to 2.2 min.", "r²SCAN+U single point with band energies, 2 runs (28 atoms, 120 k-points, spin-polarised): 40 s (bands at 20 k-points) and 70 s (bands at 93 k-points) on 16 vCPUs (AMD EPYC).", "Together these used 4.4 vCPU-hours."]}}